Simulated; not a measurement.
{"series": "Core levels after a step on several surfaces: Si(nPr)(OMe)₃ binds at X–H and loses OMe as MeOH", "what_changes": "the surface", "about": "These values are gathered from the members' own records, and the series may have further members that aren't given here. A pair of members is compared in the methods that have both. The methods disagree on it if two put it in opposite orders, each by more than any stated margin, and it's otherwise too close to tell if one is within that margin. Signs are counted likewise. A percentage is null where the mean size is within the margin. Agreement between methods doesn't show that they're right.", "quantities": [{"quantity": "Si 2p3/2 binding energy from the clean face's vacuum level, in eV", "methods_and_checks": ["Plane-wave PAW DFT in VASP 6.6.1, as the difference of total energies with and without a core hole, corrected on a surface for the hole's periodic images. Each functional takes the same structure, which r²SCAN+rVV10 in our DFT code relaxed, mostly from a learned potential's proposal. Each element's binding energies are tied to one measured line, so the functionals' agreement on their size shows little, and it's their changes between members that test them. The runs have a frozen core, and on our test molecules r²SCAN's 2p shifts of Al, Si, P and S were on average 6 to 7% larger than all-electron PySCF's, by up to 0.6 eV, and some metals' were off by as large a share or more. A small shift whose initial- and final-state parts nearly cancel can be off by a larger one. A member with unlike atoms of an element gives the sort that its note names. Unless the quantity names an element, that atom can be of another element from one member to the next, as the one that binds comes first. Outside metals each face has its own zero, its vacuum level, so a change of binding energy between faces includes that of their potentials, and spectra wouldn't show it as it stands. Members can differ in their site and coverage, and their own records have the known errors."], "members": [{"member": "Si(100)-(2×1), with one H on each dimer atom", "note": "2p3/2 of Si in C5H13O2Si, bonded to 2 O and C, and to Si of the surface; its sort is unchecked against measurements", "r²SCAN": 105.51, "HSE06": 105.54, "PBEsol": 105.45}, {"member": "amorphous SiO₂ with 4.1 OH per nm²", "note": "2p3/2 of Si in C5H13O2Si, bonded to 2 O and C, and to O of the surface; its sort is unchecked against measurements", "r²SCAN": 108.1, "HSE06": 108.14, "PBEsol": 107.94}, {"member": "hydroxylated monoclinic HfO₂(-111), with 2.3 terminal OH and 2.3 bridging OH per nm²", "note": "2p3/2 of Si in C5H13O2Si, bonded to 2 O and C, and to 2 O of the surface; its sort is unchecked against measurements", "r²SCAN": 106.78, "HSE06": 106.85, "PBEsol": 106.61}, {"member": "α-cristobalite SiO₂(101) with 4.9 single silanols per nm²", "note": "2p3/2 of Si in C5H13O2Si, bonded to 2 O and C, and to O of the surface; its sort is unchecked against measurements", "r²SCAN": 107.95, "HSE06": 107.99, "PBEsol": 107.8}, {"member": "β-Si₃N₄(0001) with 6.0 NH₂ and 6.0 NH per nm²", "note": "2p3/2 of Si in C5H13O2Si, bonded to 2 O and C, and to N of the surface; its sort is unchecked against measurements", "r²SCAN": 105.59, "HSE06": 105.61, "PBEsol": 105.47}], "agreement": {"margin": 0.1, "all methods": {"on_each_member's_sign": {"agree": 5, "disagree": 0}, "on_each_pair's_order": {"agree": 9, "disagree": 0, "too_close_to_tell": 1}}, "HSE06 against r²SCAN": {"on_each_member's_sign": {"agree": 5, "disagree": 0}, "on_each_pair's_order": {"agree": 9, "disagree": 0, "too_close_to_tell": 1}, "mean_difference": 0.04, "mean_absolute_difference_as_percent_of_the_mean_size": 0.0, "mean_absolute_difference_in_changes_between_members_as_percent_of_their_mean_size": 1.5}, "PBEsol against r²SCAN": {"on_each_member's_sign": {"agree": 5, "disagree": 0}, "on_each_pair's_order": {"agree": 9, "disagree": 0, "too_close_to_tell": 1}, "mean_difference": -0.132, "mean_absolute_difference_as_percent_of_the_mean_size": 0.1, "mean_absolute_difference_in_changes_between_members_as_percent_of_their_mean_size": 3.4}}}, {"quantity": "O 1s binding energy from the clean face's vacuum level, in eV", "methods_and_checks": ["Plane-wave PAW DFT in VASP 6.6.1, as the difference of total energies with and without a core hole, corrected on a surface for the hole's periodic images. Each functional takes the same structure, which r²SCAN+rVV10 in our DFT code relaxed, mostly from a learned potential's proposal. Each element's binding energies are tied to one measured line, so the functionals' agreement on their size shows little, and it's their changes between members that test them. The runs have a frozen core, and on our test molecules r²SCAN's 2p shifts of Al, Si, P and S were on average 6 to 7% larger than all-electron PySCF's, by up to 0.6 eV, and some metals' were off by as large a share or more. A small shift whose initial- and final-state parts nearly cancel can be off by a larger one. A member with unlike atoms of an element gives the sort that its note names. Unless the quantity names an element, that atom can be of another element from one member to the next, as the one that binds comes first. Outside metals each face has its own zero, its vacuum level, so a change of binding energy between faces includes that of their potentials, and spectra wouldn't show it as it stands. Members can differ in their site and coverage, and their own records have the known errors."], "members": [{"member": "Si(100)-(2×1), with one H on each dimer atom", "note": "1s of O in C5H13O2Si, bonded to C and Si; its sort is unchecked against measurements", "r²SCAN": 536.71, "HSE06": 536.66, "PBEsol": 536.75}, {"member": "amorphous SiO₂ with 4.1 OH per nm²", "note": "1s of O in C5H13O2Si, bonded to C and Si; its sort is unchecked against measurements", "r²SCAN": 538.57, "HSE06": 538.54, "PBEsol": 538.64}, {"member": "hydroxylated monoclinic HfO₂(-111), with 2.3 terminal OH and 2.3 bridging OH per nm²", "note": "1s of O in C5H13O2Si, bonded to C and Si, and to Hf of the surface; its sort is unchecked against measurements", "r²SCAN": 537.34, "HSE06": 537.32, "PBEsol": 537.4}, {"member": "α-cristobalite SiO₂(101) with 4.9 single silanols per nm²", "note": "1s of O in C5H13O2Si, bonded to C and Si; its sort is unchecked against measurements", "r²SCAN": 538.34, "HSE06": 538.31, "PBEsol": 538.4}, {"member": "β-Si₃N₄(0001) with 6.0 NH₂ and 6.0 NH per nm²", "note": "1s of O in C5H13O2Si, bonded to C and Si; its sort is unchecked against measurements", "r²SCAN": 536.37, "HSE06": 536.33, "PBEsol": 536.43}], "agreement": {"margin": 0.1, "all methods": {"on_each_member's_sign": {"agree": 5, "disagree": 0}, "on_each_pair's_order": {"agree": 10, "disagree": 0}}, "HSE06 against r²SCAN": {"on_each_member's_sign": {"agree": 5, "disagree": 0}, "on_each_pair's_order": {"agree": 10, "disagree": 0}, "mean_difference": -0.034, "mean_absolute_difference_as_percent_of_the_mean_size": 0.0, "mean_absolute_difference_in_changes_between_members_as_percent_of_their_mean_size": 1.2}, "PBEsol against r²SCAN": {"on_each_member's_sign": {"agree": 5, "disagree": 0}, "on_each_pair's_order": {"agree": 10, "disagree": 0}, "mean_difference": 0.058, "mean_absolute_difference_as_percent_of_the_mean_size": 0.0, "mean_absolute_difference_in_changes_between_members_as_percent_of_their_mean_size": 1.0}}}, {"quantity": "C 1s binding energy from the clean face's vacuum level, in eV", "methods_and_checks": ["Plane-wave PAW DFT in VASP 6.6.1, as the difference of total energies with and without a core hole, corrected on a surface for the hole's periodic images. Each functional takes the same structure, which r²SCAN+rVV10 in our DFT code relaxed, mostly from a learned potential's proposal. Each element's binding energies are tied to one measured line, so the functionals' agreement on their size shows little, and it's their changes between members that test them. The runs have a frozen core, and on our test molecules r²SCAN's 2p shifts of Al, Si, P and S were on average 6 to 7% larger than all-electron PySCF's, by up to 0.6 eV, and some metals' were off by as large a share or more. A small shift whose initial- and final-state parts nearly cancel can be off by a larger one. A member with unlike atoms of an element gives the sort that its note names. Unless the quantity names an element, that atom can be of another element from one member to the next, as the one that binds comes first. Outside metals each face has its own zero, its vacuum level, so a change of binding energy between faces includes that of their potentials, and spectra wouldn't show it as it stands. Members can differ in their site and coverage, and their own records have the known errors."], "members": [{"member": "Si(100)-(2×1), with one H on each dimer atom", "note": "1s of C in C5H13O2Si, bonded to 3 H and O; its sort is unchecked against measurements", "r²SCAN": 290.91, "HSE06": 290.92, "PBEsol": 290.79}, {"member": "amorphous SiO₂ with 4.1 OH per nm²", "note": "1s of C in C5H13O2Si, bonded to 3 H and O; its sort is unchecked against measurements", "r²SCAN": 292.52, "HSE06": 292.56, "PBEsol": 292.43}, {"member": "hydroxylated monoclinic HfO₂(-111), with 2.3 terminal OH and 2.3 bridging OH per nm²", "note": "1s of C in C5H13O2Si, bonded to 3 H and O; its sort is unchecked against measurements", "r²SCAN": 291.28, "HSE06": 291.33, "PBEsol": 291.19}, {"member": "α-cristobalite SiO₂(101) with 4.9 single silanols per nm²", "note": "1s of C in C5H13O2Si, bonded to 3 H and O; its sort is unchecked against measurements", "r²SCAN": 292.29, "HSE06": 292.31, "PBEsol": 292.18}, {"member": "β-Si₃N₄(0001) with 6.0 NH₂ and 6.0 NH per nm²", "note": "1s of C in C5H13O2Si, bonded to 3 H and O; the mean of 1 at 290.63 and 1 at 291.19 in r²SCAN; its sort is unchecked against measurements", "r²SCAN": 290.91, "HSE06": 290.92, "PBEsol": 290.81}], "agreement": {"margin": 0.1, "all methods": {"on_each_member's_sign": {"agree": 5, "disagree": 0}, "on_each_pair's_order": {"agree": 9, "disagree": 0, "too_close_to_tell": 1}}, "HSE06 against r²SCAN": {"on_each_member's_sign": {"agree": 5, "disagree": 0}, "on_each_pair's_order": {"agree": 9, "disagree": 0, "too_close_to_tell": 1}, "mean_difference": 0.026, "mean_absolute_difference_as_percent_of_the_mean_size": 0.0, "mean_absolute_difference_in_changes_between_members_as_percent_of_their_mean_size": 2.4}, "PBEsol against r²SCAN": {"on_each_member's_sign": {"agree": 5, "disagree": 0}, "on_each_pair's_order": {"agree": 9, "disagree": 0, "too_close_to_tell": 1}, "mean_difference": -0.102, "mean_absolute_difference_as_percent_of_the_mean_size": 0.0, "mean_absolute_difference_in_changes_between_members_as_percent_of_their_mean_size": 1.7}}}, {"quantity": "shift from the substrate's own line, of a surface atom that the species has changed, in eV", "methods_and_checks": ["Plane-wave PAW DFT in VASP 6.6.1, as the difference of total energies with and without a core hole, corrected on a surface for the hole's periodic images. Each functional takes the same structure, which r²SCAN+rVV10 in our DFT code relaxed, mostly from a learned potential's proposal. Each element's binding energies are tied to one measured line, so the functionals' agreement on their size shows little, and it's their changes between members that test them. The runs have a frozen core, and on our test molecules r²SCAN's 2p shifts of Al, Si, P and S were on average 6 to 7% larger than all-electron PySCF's, by up to 0.6 eV, and some metals' were off by as large a share or more. A small shift whose initial- and final-state parts nearly cancel can be off by a larger one. A member with unlike atoms of an element gives the sort that its note names. Unless the quantity names an element, that atom can be of another element from one member to the next, as the one that binds comes first. Outside metals each face has its own zero, its vacuum level, so a change of binding energy between faces includes that of their potentials, and spectra wouldn't show it as it stands. Members can differ in their site and coverage, and their own records have the known errors."], "members": [{"member": "Si(100)-(2×1), with one H on each dimer atom", "note": "2p3/2 of surface Si bonded to 3 Si, and to Si of the species; its sort is unchecked against measurements", "r²SCAN": -0.04, "HSE06": -0.02, "PBEsol": -0.03}, {"member": "amorphous SiO₂ with 4.1 OH per nm²", "note": "1s of surface O bonded to Si, and to Si of the species; its sort is unchecked against measurements", "r²SCAN": 0.09, "HSE06": 0.07, "PBEsol": 0.11}, {"member": "hydroxylated monoclinic HfO₂(-111), with 2.3 terminal OH and 2.3 bridging OH per nm²", "note": "4f7/2 of surface Hf bonded to 6 O, and to O of the species; its sort is unchecked against measurements", "r²SCAN": 0.15, "HSE06": 0.16, "PBEsol": 0.13}, {"member": "α-cristobalite SiO₂(101) with 4.9 single silanols per nm²", "note": "1s of surface O bonded to Si, and to Si of the species; its sort is unchecked against measurements", "r²SCAN": 0.01, "HSE06": -0.02, "PBEsol": 0.02}, {"member": "β-Si₃N₄(0001) with 6.0 NH₂ and 6.0 NH per nm²", "note": "1s of surface N bonded to H and Si, and to Si of the species; its sort is unchecked against measurements", "r²SCAN": 0.97, "HSE06": 0.95, "PBEsol": 0.91}], "agreement": {"margin": 0.1, "all methods": {"on_each_member's_sign": {"agree": 2, "disagree": 0, "too_close_to_tell": 3}, "on_each_pair's_order": {"agree": 6, "disagree": 0, "too_close_to_tell": 4}}, "HSE06 against r²SCAN": {"on_each_member's_sign": {"agree": 2, "disagree": 0, "too_close_to_tell": 3}, "on_each_pair's_order": {"agree": 6, "disagree": 0, "too_close_to_tell": 4}, "mean_difference": -0.008, "mean_absolute_difference_as_percent_of_the_mean_size": 7.9, "mean_absolute_difference_in_changes_between_members_as_percent_of_their_mean_size": 6.0}, "PBEsol against r²SCAN": {"on_each_member's_sign": {"agree": 2, "disagree": 0, "too_close_to_tell": 3}, "on_each_pair's_order": {"agree": 7, "disagree": 0, "too_close_to_tell": 3}, "mean_difference": -0.008, "mean_absolute_difference_as_percent_of_the_mean_size": 9.5, "mean_absolute_difference_in_changes_between_members_as_percent_of_their_mean_size": 8.8}}}]}